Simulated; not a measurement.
{"formula": "Cu2In2Se3S", "space_group": "C2", "property": "surface energy and band edges", "of": {"face": "(0 0 1)", "terminations": ["half a plane of Cu, with Se at 0.76 Å beneath it as cut", "half a plane of Cu, with Se at 0.36 Å beneath it as cut"]}, "method": {"name": "r²SCAN on a slab", "program": "dft"}, "notes": ["Those differ slightly, which adds to the error of any difference between the runs, and can by itself fail a check.", "The cut leaves half of one plane on each side, and a face that ends in a whole plane can have very different values.", "The cut breaks 6.8 Cu–Se (2.43 to 2.44 Å), 2.7 In–Se (2.62 Å) and 1.4 Cu–S (2.27 Å) bonds per nm², for the two new faces together.", "The slab's two sides differ, so its energy and stress are their means, and any pair of numbers is in the order of the terminations.", "The slab is bare and stoichiometric. A learned potential (PET-OMat) chose its cut.", "The remaining notes are on the crystal's structure and ground state.", "r²SCAN puts Cu's and Ag's filled d levels too high, so such a compound's gap is typically 0.6 to 1.1 eV too narrow, and can close."], "caution": "Some of these results are doubtful; see the notes after them.", "values": {"mean_surface_energy_J_per_m2": null, "ionisation_energy_eV": null, "electron_affinity_eV": null}, "structure": {"cell": {"a": 12.878, "b": 5.727, "c": 5.736, "beta": 116.42}, "sites": [["Cu", "4c", 0.118, 0, 0.8516], ["In", "4c", 0.1237, 0.4808, 0.3776], ["Se", "2a", 0, 0.7674, 0], ["Se", "4c", 0.2502, 0.2362, 0.2175], ["S", "2b", 0, 0.215, 0.5]], "relaxed_in": "r²SCAN", "starting_structure": "a calculated one, made by putting other elements into a structure from the Materials Project or the Crystallography Open Database and relaxing it with the learned potential PET-OMat", "slab": {"atoms": 64, "thickness_A": 20.5, "surface_cell": {"a": 7.05, "b": 10.74, "gamma": 77.1}}}, "ground_state": {"method": "r²SCAN", "program": "dft", "energy_above_hull_meV_per_atom": 2, "magnetic_order": "none"}, "notes_on_the_results": {"notes": ["As cut, the slab seems to have an electric field inside, from a polar cut or from charge that passes between its sides, and it wasn't relaxed. Another termination of this face needn't have one. Such a field tilts a slab's levels, and makes its energy depend on its thickness. So its figures are unreliable, and none is given as a value."], "on_the_method": {"known_error": "None applies, since it gives no value."}}, "run_times": {"this_property": ["The learned potential PET-OMat, first guess at the structure, which DFT may not use (8 atoms): 7 s on 4 vCPUs (AMD EPYC).", "The learned potential PET-OMat, screening and relaxations of candidate slabs, 4 runs (at most 128 atoms): from 37 s (1 face) to 6.2 min (15 faces) on 16 vCPUs, summing to 9.0 min.", "r²SCAN single point, 16 runs: from 25 s (16 atoms, 84 k-points) to 4.7 min (64 atoms, 48 k-points, cell with vacuum) on 16 vCPUs (AMD EPYC), summing to 16 min.", "r²SCAN single point, 7 runs: from 23 s (8 atoms, 140 k-points) to 85 s (24 atoms, 9 k-points, cell with vacuum) on 4 vCPUs, summing to 6.1 min.", "r²SCAN relaxation in a fixed cell, 8 runs (16 k-points, cell with vacuum): from 36 s (24 atoms, 6 steps) to 53 s (32 atoms, 5 steps) on 16 vCPUs (AMD EPYC), summing to 6.0 min.", "r²SCAN single point with band energies, 4 runs (32 atoms, 20 k-points, bands at 29 k-points, cell with vacuum): 69 to 80 s each on 16 vCPUs (AMD EPYC), summing to 5.0 min.", "r²SCAN single point with band energies, 2 runs (8 atoms, bands at 1 k-point): 13 s (75 k-points) and 34 s (5×5×5 k-mesh) on 4 vCPUs.", "HSE06 single point (8 atoms, 75 k-points): 22 s on 16 vCPUs (AMD EPYC).", "HSE06 single point, 5 runs: from 49 s (8 atoms, 75 k-points) to 8.8 min (24 atoms, 9 k-points, cell with vacuum) on 16 vCPUs (AMD EPYC), summing to 33 min.", "HSE06 single point with band energies (8 atoms, 75 k-points, bands at 5 k-points): 47 s on 16 vCPUs (AMD EPYC).", "Together these used 19 vCPU-hours.", "These runs were for 5 cuts of its faces together."]}}